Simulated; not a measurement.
{"material": "amorphous Si₆₄La₂₂Mg₈K₆ oxide", "nominal_atomic_percent": {"K": 2.21, "La": 8.09, "Mg": 2.94, "O": 63.24, "Si": 23.53}, "how_its_cells_were_made": "The learned potential PET-MAD-S 1.6 cooled 6 melts of about 98 atoms (starting temperature 3600 to 4400 K) at 79 to 97 K/ps, with its pressure corrected to DFT's, to 45% of their starting temperature, and then to 300 K in a few ps. VASP, in r²SCAN+rVV10 without spin, then relaxed each glass's atoms and volume at 0 K. Springs kept the hot anions from pairing. So fast a quench leaves more disorder than a real glass has, and the composition may really crystallise or unmix.", "cell": "Number 6 of 6. One cell's values scatter about the glass's.", "atoms_in_the_cell": {"K": 2, "La": 8, "Mg": 3, "O": 62, "Si": 23}, "structure": {"method": "A learned potential's quench, last relaxed in r²SCAN+rVV10 by our DFT code.", "cubic_cell_side_angstrom": 11.09, "positions_angstrom": {"K": [[8.16, 4.74, 1.95], [1.07, 4.58, 4.35]], "La": [[2.51, 11.02, 8.22], [5.91, 10.72, 6.32], [10.47, 1.56, 3.09], [10.64, 8.19, 7.32], [6.11, 0.71, 1.44], [3.48, 7.65, 6.25], [1.04, 10.28, 0.43], [1.1, 7.04, 2.41]], "Mg": [[6.85, 9.9, 10.14], [8.96, 10.06, 5.19], [3.87, 3.71, 7.61]], "O": [[3.01, 5.44, 7.67], [10.18, 0.52, 0.64], [5.1, 10.17, 11.03], [2.84, 2.36, 8.56], [9.49, 10.43, 7.1], [3.39, 8.97, 1.64], [4.64, 4.42, 3.81], [7.13, 8.24, 9.37], [9.57, 7.16, 9.54], [7.47, 5.56, 9.44], [4.61, 7.51, 11.0], [6.55, 0.08, 8.64], [5.48, 2.52, 0.33], [0.98, 6.56, 6.53], [5.76, 2.0, 3.86], [7.71, 9.81, 0.86], [1.51, 0.7, 2.28], [1.28, 9.02, 3.52], [7.71, 0.41, 4.61], [8.03, 2.0, 2.56], [3.22, 3.64, 10.83], [0.87, 4.0, 7.22], [0.44, 7.74, 0.16], [0.21, 10.37, 8.99], [8.44, 8.47, 3.03], [9.47, 3.44, 7.12], [2.19, 0.16, 4.74], [4.85, 6.67, 2.49], [7.83, 6.61, 4.8], [1.28, 9.45, 6.27], [10.08, 6.35, 3.26], [4.43, 2.78, 6.0], [9.3, 1.08, 9.09], [5.19, 4.14, 9.19], [4.18, 9.05, 4.47], [5.68, 6.96, 6.46], [7.3, 9.0, 5.86], [9.86, 8.24, 5.16], [0.07, 3.45, 1.89], [7.66, 0.95, 10.66], [5.91, 9.33, 2.55], [2.75, 9.32, 10.14], [8.27, 7.02, 7.34], [10.97, 2.6, 5.13], [0.79, 3.18, 10.28], [7.9, 3.11, 4.96], [10.56, 5.3, 0.13], [6.95, 7.23, 1.21], [3.18, 2.32, 3.65], [7.4, 2.92, 9.3], [10.69, 10.77, 4.49], [2.62, 5.34, 2.11], [0.76, 6.12, 9.04], [0.18, 1.43, 7.47], [2.95, 6.44, 4.34], [4.11, 9.86, 7.27], [5.47, 5.09, 0.5], [7.55, 1.68, 7.16], [2.22, 0.97, 10.56], [9.44, 2.95, 11.07], [6.95, 4.28, 7.15], [4.06, 0.0, 2.83]], "Si": [[10.92, 6.59, 10.3], [10.87, 3.7, 0.35], [4.32, 9.43, 2.96], [3.76, 5.66, 3.19], [2.28, 2.52, 10.09], [5.44, 6.63, 0.98], [7.3, 8.69, 1.89], [9.22, 1.38, 10.82], [2.7, 0.8, 3.35], [6.77, 4.29, 8.77], [7.98, 3.15, 6.58], [4.49, 2.93, 4.42], [1.41, 5.49, 7.64], [8.01, 7.03, 8.97], [10.93, 2.85, 6.69], [3.99, 9.02, 0.04], [7.51, 1.35, 8.85], [9.11, 7.34, 4.05], [7.39, 1.87, 4.03], [10.35, 0.22, 8.09], [1.03, 10.04, 4.76], [4.81, 3.81, 10.82], [7.16, 7.38, 6.1]]}}, "density": {"method": "The volume that VASP's r²SCAN+rVV10 gave after the learned potential's quench.", "known_error": "It was 4% from the measured density (root mean square) in 45 oxide glasses and dense films.", "g_per_cm3": 3.53}, "thermal_conductivity": {"method": "Calculated by the harmonic theory of Allen and Feldman, in r²SCAN+rVV10 without spin, by our plane-wave PAW DFT code. That relaxed the cell's atoms again at its volume, to 0.003 eV/Å, and found its force constants by perturbation theory, at 500 eV and Γ. They were interpolated to 4×4×4 wavevectors, with the long-ranged forces of the Born charges. A mode's diffusivity sums its couplings to the others by the heat flux, and we gave that sum's delta function a Gaussian's standard deviation of 1.3 meV, which is four spacings of the lower half of the modes. The modes have Bose–Einstein statistics, and the structure is frozen at every temperature. Anharmonicity, the long free paths of sound waves, any electrons' heat and a film's interfaces are left out.", "known_error": "It usually reads low, and it failed its check on films. For about 55 bulk oxide glasses at room temperature, it gave a median 0.8 of the measured value, and 0.65 to 1.1 for eight in ten. About a quarter of those were measured as diffusivities, which we multiplied by our own heat capacities. For 19 oxide and nitride films the median was 0.8 too, but that range was 0.5 to 1.6, and it predicted the changes between one laboratory's films no better than assuming none. In–Zn and In–Ga–Zn oxides read 0.45 to 0.75, and no oxide of Hf or Zr could be checked. Other temperatures are nearly unchecked, and the cold values can be much lower still, as Si₃N₄'s was at 100 K.", "at_300_k_w_per_m_k": 0.657, "along_x_y_and_z_at_300_k_w_per_m_k": [0.657, 0.733, 0.58], "by_temperature_w_per_m_k": {"100 K": 0.343, "150 K": 0.464, "200 K": 0.55, "250 K": 0.611, "300 K": 0.657, "400 K": 0.719, "500 K": 0.758, "600 K": 0.784}}, "dielectric_response": {"method": "Perturbation theory in r²SCAN+rVV10 by our DFT code, on a shifted 2×2×2 mesh, with the ions' part from the harmonic modes at Γ. One soft mode can dominate that part in a cell.", "known_error": "These weren't themselves checked against measurements. In 356 oxide cells both constants were a median 2% above those of a method in VASP, whose static constant erred by about 25% against measured oxides. That one was 1.6 to 1.8 times too high for five of nine films with much La or Zr, and only 0.4 to 0.6 of the four highest measured constants, those of Nb₂O₅, SrTa₂O₆, LaLuO₃ and a bismuth borate.", "electronic_dielectric_constant": 2.76, "static_dielectric_constant": 9.17, "mean_born_charges_e": {"K": 1.22, "La": 3.87, "Mg": 2.02, "O": -1.84, "Si": 3.25}}, "run_times": ["r²SCAN+rVV10 relaxation, perturbation theory with a field and Allen–Feldman sums in our DFT code (98 atoms): 476 s on 16 vCPUs (AMD EPYC)."]}